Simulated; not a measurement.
{"material": "amorphous SiO₂/largely crystalline HfO₂ with an oxide layer of 75% Sc and 25% Ba", "family": "dipole layers between amorphous silica and largely crystalline hafnia", "design": {"dopant": "Ba", "codopant": "Sc", "share": 75}, "added_cations_1e14_per_cm2": {"Ba": 1.81, "Sc": 5.44}, "method": "Learned potentials made this structure. NEP89 quenched the two films, and PET-MAD relaxed them, and then, with every mass set to 25 u, melted the middle of the stack at 5000 K, held it at 3200 K for 4.5 ps, cooled it to 1400 K in 9 ps and then to 100 K, and relaxed it. r²SCAN at 500 eV (PAW, Γ point, dipole correction) then relaxed it for up to 12 steps, towards 0.12 eV/Å. Atoms tagged 0 stayed where the potentials put them, and those tagged 2 moved as one body. The undoped stacks' and crystalline oxides' values were calculated beforehand in the DFT code, with the same PAW files. A threshold shift is the vacuum step of a blank, which is the same stack with a layer of HfO₂, less this stack's.", "check_against_measurements": "This method missed its check: for six elements, differences between mean shifts were 0.32 V off, where 0.25 was allowed and predicting no change gives 0.44. That supports a large change's direction, and not its size. The other quantities are unchecked. No measured shift was compared for Ba. Measured with Sc alone, in other stacks: −0.05 V for a whole film of its oxide, with fixed charge taken out (Adachi et al., ECS Transactions 11(4), 157, 2007).", "limits": "There is no silicon channel, gate metal or fixed charge, and the layer was put at the interface by hand. The potentials have no explicit long-range electrostatics. PET-MAD's energies favour large dipoles more than r²SCAN's do, so it probably exaggerates differences between layers. The slab's free faces can set its gap. The melt's height is fixed by an assumed volume for each oxide, which the added thickness mostly repeats.", "note": "This is one small glass. Its step scatters from glass to glass by 0.6 to 1.2 V, depending on the layer, so only the mean of many is a prediction. A state's shares are as the DFT code divides it among the atoms, and another division would give other shares.", "zero_of_the_shifts": "The blank only adds HfO₂ to HfO₂, which should shift nothing, yet its vacuum step lies 0.26 ± 0.05 V from that of the stack with no layer, for an unknown cause. So the zero of these shifts is unsure by about that much, and those from the blank were mostly more negative than the measured ones.", "threshold_shift_of_all_cells_V": {"mean": -0.555, "standard_error": 0.081, "cells": 128, "mean_from_the_stack_with_no_layer": -0.291}, "r2SCAN": {"vacuum_step_hafnia_less_silica_eV": -1.166, "slab_gap_eV": 4.473, "highest_filled_state_shares": {"Si": 0.0, "O": 0.95, "Hf": 0.04, "Sc": 0.0, "Ba": 0.0}, "lowest_empty_state_shares": {"Si": 0.0, "O": 0.45, "Hf": 0.41, "Sc": 0.11, "Ba": 0.02}, "threshold_shift_V": -0.751, "largest_force_left_eV_per_angstrom": 0.079, "dopants": {"Ba": {"effective_coordination_number": 4.75, "oxygen_bond_angstrom": 2.715, "share_of_its_oxygens_on_Si": 0.11, "share_of_its_oxygens_on_Hf": 0.78}, "Sc": {"effective_coordination_number": 4.71, "oxygen_bond_angstrom": 2.059, "share_of_its_oxygens_on_Si": 0.4, "share_of_its_oxygens_on_Hf": 0.64}}, "Si_O_Si_bridges": 42, "oxygens_on_one_Si": 12, "O_O_bonds": 0}, "structure_from_the_learned_potentials": {"cell_angstrom": [10.5, 10.5, 29.0], "elements": "Si Si O O Si O Si O O O O O Si O O O Si O O O O Si O O Si O O O O O Si O O O O O O Si O O Si O O O Si O O O O O O Si O Si O O O Si O Si Si O Si Si Si Si Si O Si O Si O O O O Hf O Hf O O Hf O O Hf Hf Hf O Hf Hf O Hf O O O O O O O O Hf Hf O O O Hf Hf O Hf O O O O O Hf O O Hf Hf O O O Hf O O O O O Hf O O O Hf Hf O O O O Hf Hf Hf O O O O O Sc O O O O Sc Ba Sc O O Ba Sc O O O Sc Sc O", "tags": "1110110010101001010011110011100110001110111001110010000001111010000001102221222211111211211112222121222122122211211222111121112111222122112121211111111111111111111", "positions_angstrom": [[0.711, 8.088, 10.562], [0.88, 5.156, 11.299], [9.715, 7.721, 9.961], [8.092, 8.083, 7.777], [0.211, 2.941, 9.165], [9.301, 8.254, 13.14], [3.524, 4.917, 7.802], [3.116, 3.634, 6.858], [1.659, 8.947, 9.55], [4.098, 6.416, 5.31], [5.742, 0.915, 11.553], [0.769, 2.7, 5.881], [0.325, 8.75, 13.418], [2.774, 8.664, 6.28], [2.64, 6.227, 7.443], [7.595, 1.441, 9.731], [5.498, 5.743, 5.942], [0.563, 4.384, 9.881], [1.29, 6.825, 5.354], [4.812, 10.078, 5.874], [4.19, 8.592, 10.324], [4.464, 4.434, 10.669], [1.462, 6.677, 10.934], [4.03, 2.916, 11.235], [6.309, 0.128, 6.068], [5.06, 5.32, 7.449], [6.592, 6.283, 13.978], [2.046, 4.551, 12.229], [3.497, 4.719, 9.415], [6.863, 2.955, 7.512], [2.055, 2.389, 6.837], [5.086, 1.885, 9.177], [0.69, 2.801, 16.262], [10.346, 6.828, 7.696], [1.585, 2.335, 8.395], [8.13, 5.674, 8.79], [10.23, 2.041, 13.137], [7.183, 0.408, 10.932], [8.033, 3.076, 12.063], [6.619, 6.899, 5.886], [9.242, 2.033, 11.858], [10.112, 2.104, 10.43], [6.116, 7.005, 9.728], [3.594, 10.123, 8.309], [2.75, 7.057, 6.049], [6.053, 4.4, 10.187], [4.519, 5.246, 12.064], [7.647, 5.884, 11.54], [6.418, 1.572, 5.309], [9.166, 7.465, 5.454], [6.827, 9.47, 10.285], [3.431, 10.082, 6.703], [10.021, 4.987, 5.944], [7.791, 7.989, 6.169], [2.642, 0.963, 6.339], [6.151, 4.342, 5.335], [6.517, 0.387, 7.653], [5.751, 8.296, 10.623], [0.809, 9.046, 11.874], [3.108, 9.633, 9.741], [4.518, 1.48, 10.636], [9.66, 3.036, 7.864], [7.042, 5.715, 10.048], [9.029, 7.041, 8.616], [10.364, 6.546, 6.084], [6.956, 3.012, 5.878], [6.589, 1.735, 8.539], [8.534, 3.008, 5.482], [9.867, 3.431, 6.29], [8.445, 0.543, 11.92], [5.724, 7.682, 13.726], [7.341, 9.453, 5.616], [5.919, 7.329, 23.685], [8.311, 9.078, 21.677], [3.112, 0.328, 23.632], [7.599, 5.455, 16.032], [5.59, 2.079, 21.874], [9.728, 0.325, 22.163], [5.918, 0.329, 23.685], [3.062, 9.08, 21.675], [8.705, 9.074, 19.495], [9.634, 7.269, 20.029], [1.498, 3.578, 19.477], [5.318, 3.801, 18.249], [8.738, 6.386, 13.275], [7.063, 9.078, 23.262], [9.057, 8.904, 17.539], [8.245, 1.81, 19.52], [4.477, 7.329, 22.158], [6.284, 4.001, 16.498], [2.987, 9.107, 19.554], [7.216, 10.446, 19.48], [6.677, 10.404, 16.712], [5.59, 5.578, 21.873], [3.061, 2.08, 21.676], [0.67, 0.325, 23.688], [3.061, 5.582, 21.676], [6.464, 7.104, 16.745], [8.36, 3.83, 23.637], [8.338, 5.747, 19.566], [1.815, 5.576, 23.263], [5.919, 3.83, 23.687], [0.34, 9.077, 21.875], [5.455, 3.152, 13.725], [7.064, 5.578, 23.263], [1.814, 2.076, 23.263], [8.97, 5.299, 17.621], [7.064, 2.078, 23.263], [0.669, 3.827, 23.691], [3.11, 3.828, 23.631], [4.088, 5.569, 17.98], [1.524, 5.061, 17.484], [8.311, 2.08, 21.679], [2.462, 3.68, 16.253], [0.481, 9.984, 14.46], [3.111, 7.329, 23.634], [9.727, 7.326, 22.163], [4.478, 3.83, 22.159], [4.283, 0.432, 20.02], [9.199, 3.859, 19.941], [6.345, 2.209, 18.798], [2.614, 5.497, 19.357], [0.339, 5.576, 21.876], [6.465, 5.243, 19.069], [4.515, 8.949, 18.199], [1.928, 7.425, 19.044], [0.338, 2.077, 21.878], [7.534, 8.679, 16.169], [4.103, 3.792, 20.004], [1.939, 0.245, 19.075], [0.671, 7.326, 23.688], [1.816, 9.075, 23.262], [9.727, 3.826, 22.164], [8.24, 4.546, 14.383], [8.36, 7.329, 23.638], [8.36, 0.327, 23.636], [7.184, 7.624, 19.395], [5.442, 7.11, 18.562], [4.478, 0.33, 22.16], [2.774, 2.014, 19.573], [5.589, 9.079, 21.872], [9.616, 0.339, 20.065], [8.311, 5.581, 21.678], [9.076, 2.207, 17.831], [1.192, 7.47, 14.0], [2.764, 6.373, 13.363], [3.244, 0.486, 10.66], [4.172, 7.509, 14.053], [6.527, 8.873, 14.467], [3.001, 4.908, 14.753], [3.557, 3.482, 13.318], [0.615, 7.466, 16.693], [6.659, 4.339, 12.781], [2.637, 2.264, 14.62], [5.905, 8.015, 12.164], [7.221, 1.898, 15.056], [5.66, 0.246, 18.406], [8.775, 7.057, 15.374], [4.208, 7.225, 20.122], [3.601, 2.63, 17.661], [0.807, 1.477, 14.625], [10.352, 3.689, 18.038], [10.134, 5.437, 12.277]]}, "structure_after_r2SCAN": {"cell_angstrom": [10.5, 10.5, 29.0], "elements": "Si Si O O Si O Si O O O O O Si O O O Si O O O O Si O O Si O O O O O Si O O O O O O Si O O Si O O O Si O O O O O O Si O Si O O O Si O Si Si O Si Si Si Si Si O Si O Si O O O O Hf O Hf O O Hf O O Hf Hf Hf O Hf Hf O Hf O O O O O O O O Hf Hf O O O Hf Hf O Hf O O O O O Hf O O Hf Hf O O O Hf O O O O O Hf O O O Hf Hf O O O O Hf Hf Hf O O O O O Sc O O O O Sc Ba Sc O O Ba Sc O O O Sc Sc O", "tags": "1110110010101001010011110011100110001110111001110010000001111010000001102221222211111211211112222121222122122211211222111121112111222122112121211111111111111111111", "positions_angstrom": [[0.699, 8.029, 10.562], [0.852, 5.07, 11.288], [9.696, 7.708, 9.965], [8.092, 8.083, 7.777], [0.202, 2.892, 9.15], [9.293, 8.05, 13.139], [3.524, 4.917, 7.802], [3.116, 3.634, 6.858], [1.643, 8.892, 9.55], [4.098, 6.416, 5.31], [5.747, 0.809, 11.496], [0.769, 2.7, 5.881], [0.304, 8.572, 13.409], [2.774, 8.664, 6.28], [2.64, 6.227, 7.443], [7.605, 1.378, 9.7], [5.498, 5.743, 5.942], [0.511, 4.33, 9.87], [1.29, 6.825, 5.354], [4.812, 10.078, 5.874], [4.168, 8.516, 10.256], [4.436, 4.358, 10.643], [1.41, 6.6, 10.929], [4.012, 2.834, 11.196], [6.309, 0.128, 6.068], [5.06, 5.32, 7.449], [6.506, 6.07, 13.858], [2.044, 4.45, 12.166], [3.468, 4.684, 9.404], [6.863, 2.955, 7.512], [2.055, 2.389, 6.837], [5.081, 1.851, 9.163], [0.575, 2.539, 16.148], [10.346, 6.828, 7.696], [1.585, 2.335, 8.395], [8.13, 5.674, 8.79], [10.225, 1.865, 13.059], [7.181, 0.298, 10.853], [8.016, 2.887, 11.949], [6.619, 6.899, 5.886], [9.247, 1.871, 11.782], [10.134, 1.981, 10.372], [6.068, 6.902, 9.651], [3.594, 10.123, 8.309], [2.75, 7.057, 6.049], [6.019, 4.316, 10.133], [4.498, 5.145, 12.045], [7.629, 5.748, 11.482], [6.418, 1.572, 5.309], [9.166, 7.465, 5.454], [6.797, 9.377, 10.189], [3.431, 10.082, 6.703], [10.021, 4.987, 5.944], [7.791, 7.989, 6.169], [2.642, 0.963, 6.339], [6.151, 4.342, 5.335], [6.517, 0.387, 7.653], [5.725, 8.204, 10.53], [0.792, 8.956, 11.891], [3.091, 9.58, 9.72], [4.514, 1.404, 10.608], [9.66, 3.036, 7.864], [7.012, 5.636, 10.001], [9.029, 7.041, 8.616], [10.364, 6.546, 6.084], [6.956, 3.012, 5.878], [6.589, 1.735, 8.539], [8.534, 3.008, 5.482], [9.867, 3.431, 6.29], [8.457, 0.37, 11.83], [5.702, 7.501, 13.6], [7.341, 9.453, 5.616], [5.634, 6.868, 23.526], [8.026, 8.617, 21.519], [2.827, -0.133, 23.474], [7.38, 5.106, 15.886], [5.305, 1.618, 21.715], [9.443, -0.136, 22.004], [5.634, -0.132, 23.526], [2.777, 8.618, 21.517], [8.458, 8.64, 19.37], [9.362, 6.815, 19.881], [1.256, 3.146, 19.334], [5.112, 3.364, 18.107], [8.677, 6.202, 13.237], [6.778, 8.617, 23.104], [8.882, 8.578, 17.428], [8.041, 1.377, 19.343], [4.192, 6.868, 22.0], [6.111, 3.625, 16.379], [2.744, 8.7, 19.401], [6.98, 10.014, 19.344], [6.445, 10.024, 16.611], [5.305, 5.117, 21.714], [2.776, 1.618, 21.517], [0.385, -0.136, 23.53], [2.776, 5.121, 21.517], [6.214, 6.743, 16.559], [8.075, 3.368, 23.478], [8.068, 5.308, 19.412], [1.53, 5.114, 23.104], [5.634, 3.368, 23.528], [0.055, 8.616, 21.716], [5.409, 2.952, 13.619], [6.779, 5.117, 23.105], [1.53, 1.615, 23.104], [8.713, 4.889, 17.487], [6.779, 1.616, 23.105], [0.384, 3.365, 23.532], [2.825, 3.367, 23.472], [3.83, 5.105, 17.781], [1.268, 4.745, 17.417], [8.026, 1.618, 21.52], [2.336, 3.47, 16.184], [0.421, 9.784, 14.473], [2.826, 6.868, 23.476], [9.442, 6.865, 22.005], [4.193, 3.368, 22.0], [4.024, -0.008, 19.876], [8.942, 3.409, 19.782], [6.135, 1.782, 18.659], [2.39, 5.103, 19.242], [0.054, 5.115, 21.718], [6.183, 4.835, 18.962], [4.276, 8.519, 18.062], [1.68, 7.027, 18.95], [0.054, 1.616, 21.719], [7.356, 8.321, 16.108], [3.866, 3.354, 19.854], [1.715, -0.178, 18.871], [0.386, 6.865, 23.529], [1.531, 8.614, 23.103], [9.442, 3.365, 22.005], [8.115, 4.281, 14.254], [8.075, 6.868, 23.479], [8.075, -0.134, 23.477], [6.944, 7.202, 19.154], [5.184, 6.672, 18.364], [4.194, -0.131, 22.001], [2.53, 1.599, 19.404], [5.304, 8.618, 21.714], [9.382, -0.102, 19.91], [8.026, 5.119, 21.519], [8.877, 1.788, 17.652], [1.182, 7.301, 13.974], [2.756, 6.219, 13.336], [3.237, 0.414, 10.662], [4.154, 7.409, 13.961], [6.582, 8.659, 14.321], [2.938, 4.739, 14.723], [3.511, 3.334, 13.28], [0.43, 7.15, 16.605], [6.64, 4.125, 12.682], [2.579, 2.107, 14.546], [5.899, 7.873, 12.056], [7.052, 1.468, 14.9], [5.421, -0.173, 18.284], [8.631, 6.73, 15.326], [3.961, 6.735, 19.945], [3.385, 2.246, 17.515], [0.772, 1.259, 14.551], [10.134, 3.306, 17.886], [10.117, 5.274, 12.292]]}, "run_times": ["melt and quench of 2 cells with the learned potential PET-MAD, 64 runs (163 atoms): 2,089 to 5,390 s each on 4 vCPUs (AMD EPYC, Intel Xeon).", "r²SCAN relaxation, 128 runs (163 atoms): 116 to 1,160 s each on 16 vCPUs (AMD EPYC, Intel Xeon).", "HSE06 single point, 4 runs (163 atoms): 442 to 1,558 s each on 16 vCPUs (AMD EPYC, Intel Xeon)."]}